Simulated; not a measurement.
{"formula": "Hf5Ga6", "space_group": "Cmmm", "property": "relaxed structure and formation energy", "method": {"name": "r²SCAN", "program": "dft", "known_error": "On alloys and other crystals with few anions or none in our tests, it missed measured formation enthalpies by 0.05 eV per atom and volumes by 1.5% on average. Its competing phases and elements may have used any of our builds. Put on one zero, their energies agreed within 0.13 meV per atom in nine of ten, but about one magnetic run in fifty ended in another state."}, "notes": ["A learned potential took the relaxation's first steps, and DFT finished it. No distortion of lower symmetry was looked for, except any that an order of spins or orbitals brings, so the crystal may be unstable against one.", "The values with spin–orbit coupling rest on a further run, with no atom moved. All the others leave it out.", "The hull is built from a list of measured and predicted phases of these elements, in the same method. Most of those were relaxed by a learned potential and then loosely by DFT, which in a few left the potential's cell as it was.", "In our tests the cohesive energies of 22 transition metals missed by 0.4 eV per atom on average, and a compound carries its elements' errors in proportion.", "The states at the Fermi level are averaged over about 0.1 eV.", "A label such as Hf1 counts that element's sites, in the structure's order.", "The formation energy is relative to hcp Hf and α-Ga.", "Our list of phases has no other structure of this formula, so none was compared."], "values": {"formation_energy_eV_per_atom": -0.543, "energy_above_hull_meV_per_atom": 41, "cohesive_energy_eV_per_atom": 4.98, "band_gap_eV": 0.0, "states_at_fermi_level_per_eV_per_atom": 0.45, "unenhanced_sommerfeld_coefficient_mJ_per_K2_per_mol_of_atoms": 1.05, "density_g_per_cm3": 10.88, "volume_Å3_per_atom": 18.19, "magnetic_order": "none", "formation_energy_with_spin_orbit_eV_per_atom": -0.543, "band_gap_with_spin_orbit_eV": 0.0, "states_at_fermi_level_with_spin_orbit_per_eV_per_atom": 0.45, "dimensions_of_bonding": 3, "is_polar": false, "nearest_neighbours_Å": {"Ga–Ga": 2.32, "Hf–Ga": 2.75}, "neighbours": {"Hf1": "12 Ga (8 at 2.94 and 4 at 3.25 Å) and 8 Hf (4 at 3.80, 2 at 3.82 and 2 at 3.83 Å)", "Hf2": "7 Ga (1 at 2.76, 4 at 2.78 and 2 at 2.85 Å) and 10 Hf at 3.42 to 3.83 Å", "Hf3": "7 Ga (1 at 2.75, 4 at 2.78 and 2 at 2.97 Å) and 6 Hf (4 at 3.42 and 2 at 3.51 Å)", "Ga1": "2 Ga at 2.50 Å (100° apart) and 7 Hf (1 at 2.76, 4 at 2.78 and 2 at 2.97 Å)", "Ga2": "2 Ga at 2.41 Å (105° apart) and 7 Hf (1 at 2.75, 4 at 2.78 and 2 at 3.25 Å)", "Ga3": "3 Ga (1 at 2.32 and 2 at 2.41 Å) and 6 Hf (2 at 2.85 and 4 at 2.94 Å)"}, "lowest_mixture_of_other_formulas": [{"formula": "HfGa", "space_group": "I4_1/amd", "share_of_atoms": 0.545, "formation_energy_eV_per_atom": -0.604, "structure_is_by_analogy": true}, {"formula": "Hf2Ga3", "space_group": "Fdd2", "share_of_atoms": 0.455, "formation_energy_eV_per_atom": -0.561, "structure_is_from": "the Materials Project"}], "energy_above_that_mixture_meV_per_atom": 41}, "structure": {"cell": {"a": 3.827, "b": 27.397, "c": 3.816}, "sites": [["Hf", "2a", 0, 0, 0], ["Hf", "4i", 0, 0.3802, 0], ["Hf", "4j", 0, 0.1962, 0.5], ["Ga", "4i", 0, 0.2795, 0], ["Ga", "4j", 0, 0.0959, 0.5], ["Ga", "4j", 0, 0.4576, 0.5]], "relaxed_in": "r²SCAN", "before_relaxation": {"source": "a calculated one from the Alexandria database", "space_group": "Cmmm", "cell": {"a": 3.869, "b": 27.637, "c": 3.813}, "sites": [["Hf", "2a", 0, 0, 0], ["Hf", "4i", 0, 0.3797, 0], ["Hf", "4j", 0, 0.1959, 0.5], ["Ga", "4i", 0, 0.2795, 0], ["Ga", "4j", 0, 0.0962, 0.5], ["Ga", "4j", 0, 0.4575, 0.5]]}}, "notes_on_the_results": {"notes": ["The HfGa in the mixture lies 29 meV per atom below a measured form, which is in space group Pbcm (COD 1522450).", "The relaxed crystal is itself among the listed phases, one from Alexandria.", "No lower state came from starting with parallel spins."]}, "run_times": {"relaxation_and_ground_state": ["The learned potential PET-MAD, first guess at the structure, which DFT may not use (11 atoms): 13 s on 4 vCPUs (AMD EPYC).", "r²SCAN single point, 5 runs (11 atoms): from 11 s (168 k-points, light settings) to 30 s (448 k-points) on 4 vCPUs, summing to 95 s.", "r²SCAN relaxation (11 atoms, 192 k-points, 7 steps): 11 s on 16 vCPUs (AMD EPYC).", "r²SCAN single point with band energies (11 atoms, 200 k-points, bands at 206 k-points): 14 s on 16 vCPUs (AMD EPYC).", "r²SCAN single point with density of states (11 atoms, 140 k-points, 1,120-point k-mesh for the density of states): 15 s on 16 vCPUs (AMD EPYC).", "r²SCAN+SOC single point with density of states (11 atoms, 140 k-points, 1,120-point k-mesh for the density of states): 44 s on 16 vCPUs (AMD EPYC).", "Together these used 30 vCPU-minutes."]}}